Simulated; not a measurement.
{"material": "amorphous SiO₂/largely crystalline HfO₂ with an oxide layer of 75% Po and 25% Ga", "family": "dipole layers between amorphous silica and largely crystalline hafnia", "design": {"dopant": "Po", "codopant": "Ga", "share": 25}, "added_cations_1e14_per_cm2": {"Ga": 1.81, "Po": 5.44}, "method": "Learned potentials made this structure. NEP89 quenched the two films, and PET-MAD relaxed them, and then, with every mass set to 25 u, melted the middle of the stack at 5000 K, held it at 3200 K for 4.5 ps, cooled it to 1400 K in 9 ps and then to 100 K, and relaxed it. r²SCAN at 500 eV (PAW, Γ point, dipole correction) then relaxed it for up to 12 steps, towards 0.12 eV/Å. Atoms tagged 0 stayed where the potentials put them, and those tagged 2 moved as one body. The undoped stacks' and crystalline oxides' values were calculated beforehand in the DFT code, with the same PAW files. A threshold shift is the vacuum step of a blank, which is the same stack with a layer of HfO₂, less this stack's.", "check_against_measurements": "This method missed its check: for six elements, differences between mean shifts were 0.32 V off, where 0.25 was allowed and predicting no change gives 0.44. That supports a large change's direction, and not its size. The other quantities are unchecked. No measured shift was compared for Ga. No measured shift was compared for Po.", "limits": "There is no silicon channel, gate metal or fixed charge, and the layer was put at the interface by hand. The potentials have no explicit long-range electrostatics. PET-MAD's energies favour large dipoles more than r²SCAN's do, so it probably exaggerates differences between layers. The slab's free faces can set its gap. The melt's height is fixed by an assumed volume for each oxide, which the added thickness mostly repeats.", "note": "This is one small glass. Its step scatters from glass to glass by 0.6 to 1.2 V, depending on the layer, so only the mean of many is a prediction. A state's shares are as the DFT code divides it among the atoms, and another division would give other shares.", "zero_of_the_shifts": "The blank only adds HfO₂ to HfO₂, which should shift nothing, yet its vacuum step lies 0.26 ± 0.05 V from that of the stack with no layer, for an unknown cause. So the zero of these shifts is unsure by about that much, and those from the blank were mostly more negative than the measured ones.", "threshold_shift_of_all_cells_V": {"mean": -0.705, "standard_error": 0.066, "cells": 123, "mean_from_the_stack_with_no_layer": -0.446}, "r2SCAN": {"vacuum_step_hafnia_less_silica_eV": -1.28, "slab_gap_eV": 3.38, "highest_filled_state_shares": {"Si": 0.01, "O": 0.94, "Hf": 0.04, "Po": 0.02, "Ga": 0.0}, "lowest_empty_state_shares": {"Si": 0.01, "O": 0.49, "Hf": 0.03, "Po": 0.46, "Ga": 0.01}, "threshold_shift_V": 0.659, "largest_force_left_eV_per_angstrom": 0.207, "dopants": {"Ga": {"effective_coordination_number": 4.39, "oxygen_bond_angstrom": 1.889, "share_of_its_oxygens_on_Si": 0.12, "share_of_its_oxygens_on_Hf": 0.88}, "Po": {"effective_coordination_number": 3.78, "oxygen_bond_angstrom": 2.095, "share_of_its_oxygens_on_Si": 0.5, "share_of_its_oxygens_on_Hf": 0.41}}, "Si_O_Si_bridges": 39, "oxygens_on_one_Si": 19, "O_O_bonds": 0}, "structure_from_the_learned_potentials": {"cell_angstrom": [10.5, 10.5, 30.0], "elements": "Si O O Si Si O O O O Si O O O Si O Si O Si O O O O Si O Si Si Si Si O O Si O O O Si Si Si Si O O O O Si O O O Si O O O O O O O O Si O O O O O O O O O Si O Si O Si O Si O O O Hf O O Hf O Hf Hf Hf O O Hf Hf O Hf O O O Hf O Hf O O O O O Hf Hf O O Hf O Hf O O O O O O Hf Hf O O Hf O O O O O Hf O Hf O O O Hf O Hf O O O Hf Hf O O Hf O O O O O O Po Ga O O O O Po O O O O Po Ga O O Po Po O Po O O", "tags": "01111010111010101101110001110011001101001000010100111111110111100010000121221121212121122221121111212221221111211112212212112222221221121211212111111111111111111111111", "positions_angstrom": [[6.169, 8.598, 8.754], [7.463, 1.301, 17.464], [9.558, 2.859, 10.293], [9.963, 9.753, 10.86], [8.353, 5.395, 11.356], [3.147, 6.063, 6.995], [6.582, 0.644, 20.122], [7.966, 6.501, 6.252], [5.549, 7.968, 10.071], [5.346, 0.325, 12.052], [2.862, 9.398, 15.516], [3.481, 0.656, 8.415], [7.423, 4.103, 11.181], [1.668, 5.991, 7.685], [4.979, 9.258, 12.228], [1.436, 3.488, 6.386], [9.758, 10.414, 12.365], [9.622, 4.655, 13.743], [7.749, 8.847, 8.945], [3.848, 5.808, 18.862], [5.253, 0.916, 10.504], [6.918, 0.226, 12.524], [9.06, 3.06, 6.732], [9.16, 4.525, 7.376], [2.323, 1.757, 8.602], [0.786, 5.444, 11.612], [5.169, 3.722, 13.197], [1.726, 7.824, 10.309], [2.502, 4.258, 5.373], [5.231, 5.897, 5.595], [8.458, 7.61, 9.722], [4.569, 6.789, 12.356], [0.892, 1.212, 9.124], [1.892, 6.64, 9.165], [4.546, 8.015, 11.319], [2.855, 0.5, 15.947], [6.396, 6.218, 6.739], [2.553, 0.954, 13.172], [6.425, 4.864, 7.676], [9.197, 1.808, 7.765], [9.12, 6.284, 20.276], [5.918, 7.503, 7.594], [6.14, 3.351, 7.099], [2.119, 2.193, 7.05], [5.834, 2.175, 8.169], [3.03, 2.753, 9.674], [3.899, 4.96, 6.022], [2.084, 2.121, 12.122], [10.445, 3.09, 5.791], [4.702, 3.563, 6.35], [1.92, 9.994, 12.893], [1.911, 4.534, 10.98], [1.228, 7.009, 11.634], [0.596, 4.991, 13.147], [6.26, 2.542, 13.067], [2.841, 3.248, 11.212], [4.241, 3.736, 11.857], [9.238, 0.33, 9.906], [7.493, 2.953, 6.216], [6.111, 4.978, 13.616], [7.561, 6.538, 10.561], [0.81, 9.152, 10.128], [9.189, 3.136, 13.414], [9.209, 6.753, 8.583], [0.376, 6.528, 6.764], [5.028, 0.92, 8.833], [3.17, 8.388, 10.6], [9.854, 1.72, 9.247], [5.696, 10.062, 8.333], [9.309, 6.097, 7.134], [1.32, 4.409, 7.746], [5.762, 9.865, 19.506], [7.353, 10.063, 22.81], [5.457, 8.778, 20.856], [2.099, 2.327, 24.575], [5.603, 3.699, 23.1], [4.372, 1.06, 16.032], [0.577, 8.862, 18.906], [3.855, 6.282, 24.203], [2.133, 8.727, 21.0], [2.103, 3.697, 23.102], [5.625, 4.769, 19.075], [9.102, 8.949, 23.102], [1.896, 1.028, 20.205], [5.606, 5.137, 24.626], [7.482, 2.307, 20.438], [0.253, 7.706, 20.462], [7.351, 7.537, 22.618], [0.355, 6.284, 24.203], [0.35, 7.536, 22.618], [9.103, 7.578, 24.576], [7.535, 3.844, 19.089], [3.745, 7.256, 20.401], [5.604, 10.387, 24.625], [3.793, 1.998, 20.506], [8.771, 8.5, 17.154], [9.134, 3.399, 21.08], [5.348, 4.387, 17.045], [2.1, 7.577, 24.578], [3.871, 3.273, 19.038], [2.102, 8.948, 23.104], [7.354, 6.284, 24.202], [3.848, 7.536, 22.619], [5.601, 6.147, 20.688], [0.353, 1.034, 24.2], [0.353, 10.061, 22.812], [6.192, 0.409, 16.179], [10.175, 8.549, 14.582], [4.25, 0.235, 19.65], [1.913, 4.292, 17.171], [0.349, 2.285, 22.616], [4.872, 6.841, 15.424], [6.816, 6.407, 18.488], [9.686, 7.014, 16.187], [7.331, 7.361, 20.455], [9.103, 10.387, 24.626], [3.846, 2.285, 22.616], [2.32, 9.828, 19.03], [0.354, 4.813, 22.813], [2.104, 10.386, 24.626], [6.426, 9.121, 15.363], [5.6, 2.328, 24.571], [5.654, 9.765, 17.746], [2.265, 4.577, 19.171], [2.106, 5.136, 24.627], [3.853, 1.034, 24.201], [9.1, 2.328, 24.572], [3.853, 4.812, 22.812], [5.6, 7.578, 24.574], [9.103, 3.699, 23.1], [8.299, 0.5, 15.127], [7.354, 1.035, 24.199], [3.852, 10.061, 22.812], [7.142, 8.838, 19.165], [2.155, 3.435, 20.973], [5.602, 8.949, 23.101], [6.868, 7.99, 17.19], [7.348, 2.288, 22.615], [5.636, 3.247, 20.867], [0.342, 2.285, 20.514], [9.104, 5.137, 24.626], [9.06, 8.662, 21.066], [7.354, 4.814, 22.81], [3.63, 8.379, 18.829], [2.158, 1.33, 14.721], [9.346, 1.352, 19.502], [8.395, 9.549, 13.74], [0.125, 4.13, 16.802], [9.165, 8.337, 10.987], [4.189, 0.979, 12.993], [9.883, 5.372, 10.817], [9.79, 4.967, 15.297], [8.077, 2.301, 11.899], [7.69, 6.807, 15.586], [0.288, 3.789, 19.174], [9.986, 2.461, 16.699], [1.792, 6.238, 20.27], [9.381, 0.712, 17.409], [9.142, 4.786, 19.244], [1.196, 7.085, 15.908], [2.101, 0.509, 17.375], [3.822, 5.026, 15.967], [6.178, 6.955, 13.886], [4.102, 3.65, 14.455], [1.759, 8.265, 14.25], [9.78, 5.59, 17.677], [8.593, 5.706, 12.973]]}, "structure_after_r2SCAN": {"cell_angstrom": [10.5, 10.5, 30.0], "elements": "Si O O Si Si O O O O Si O O O Si O Si O Si O O O O Si O Si Si Si Si O O Si O O O Si Si Si Si O O O O Si O O O Si O O O O O O O O Si O O O O O O O O O Si O Si O Si O Si O O O Hf O O Hf O Hf Hf Hf O O Hf Hf O Hf O O O Hf O Hf O O O O O Hf Hf O O Hf O Hf O O O O O O Hf Hf O O Hf O O O O O Hf O Hf O O O Hf O Hf O O O Hf Hf O O Hf O O O O O O Po Ga O O O O Po O O O O Po Ga O O Po Po O Po O O", "tags": "01111010111010101101110001110011001101001000010100111111110111100010000121221121212121122221121111212221221111211112212212112222221221121211212111111111111111111111111", "positions_angstrom": [[6.169, 8.598, 8.754], [7.504, 1.449, 17.179], [9.551, 2.795, 10.355], [9.996, 9.777, 10.783], [8.456, 5.365, 11.333], [3.147, 6.063, 6.995], [6.599, 0.671, 19.839], [7.966, 6.501, 6.252], [5.595, 7.94, 10.088], [5.397, 0.319, 11.995], [3.026, 9.512, 15.359], [3.481, 0.656, 8.415], [7.502, 4.077, 11.272], [1.668, 5.991, 7.685], [5.011, 9.267, 12.2], [1.436, 3.488, 6.386], [9.85, 10.467, 12.269], [9.742, 4.786, 13.745], [7.749, 8.847, 8.945], [3.918, 5.841, 18.586], [5.241, 0.939, 10.48], [6.979, 0.252, 12.392], [9.06, 3.06, 6.732], [9.16, 4.525, 7.376], [2.323, 1.757, 8.602], [0.907, 5.496, 11.608], [5.235, 3.726, 13.229], [1.755, 7.862, 10.258], [2.502, 4.258, 5.373], [5.231, 5.897, 5.595], [8.469, 7.617, 9.716], [4.513, 6.841, 12.4], [0.892, 1.212, 9.124], [1.892, 6.64, 9.165], [4.55, 8.018, 11.308], [2.902, 0.603, 15.826], [6.396, 6.218, 6.739], [2.635, 1.006, 13.07], [6.425, 4.864, 7.676], [9.197, 1.808, 7.765], [9.14, 6.265, 20.122], [5.918, 7.503, 7.594], [6.14, 3.351, 7.099], [2.119, 2.193, 7.05], [5.834, 2.175, 8.169], [3.047, 2.815, 9.611], [3.899, 4.96, 6.022], [2.2, 2.183, 12.031], [10.445, 3.09, 5.791], [4.702, 3.563, 6.35], [2.02, 10.05, 12.756], [2.124, 4.654, 11.049], [1.256, 7.087, 11.604], [0.722, 5.12, 13.163], [6.374, 2.574, 13.324], [2.995, 3.306, 11.162], [4.451, 3.666, 11.785], [9.23, 0.302, 9.819], [7.493, 2.953, 6.216], [6.113, 5.037, 13.67], [7.634, 6.504, 10.562], [0.835, 9.173, 10.044], [9.379, 3.248, 13.465], [9.209, 6.753, 8.583], [0.376, 6.528, 6.764], [5.028, 0.92, 8.833], [3.209, 8.417, 10.532], [9.854, 1.72, 9.247], [5.696, 10.062, 8.333], [9.309, 6.097, 7.134], [1.32, 4.409, 7.746], [5.764, 9.897, 19.221], [7.401, 10.061, 22.522], [5.481, 8.816, 20.605], [2.147, 2.326, 24.287], [5.651, 3.697, 22.812], [4.382, 1.236, 15.966], [0.667, 8.706, 18.553], [3.903, 6.281, 23.915], [2.166, 8.736, 20.699], [2.15, 3.696, 22.814], [5.716, 4.806, 18.801], [9.15, 8.947, 22.815], [1.942, 0.998, 19.975], [5.653, 5.135, 24.338], [7.532, 2.31, 20.152], [0.293, 7.657, 20.179], [7.399, 7.535, 22.33], [0.403, 6.282, 23.915], [0.398, 7.534, 22.33], [9.15, 7.577, 24.288], [7.607, 3.872, 18.815], [3.823, 7.278, 20.136], [5.652, 10.386, 24.338], [3.852, 2.009, 20.23], [8.78, 8.704, 16.938], [9.208, 3.436, 20.771], [5.354, 4.397, 16.809], [2.148, 7.576, 24.29], [3.912, 3.293, 18.778], [2.15, 8.946, 22.816], [7.402, 6.282, 23.914], [3.895, 7.534, 22.331], [5.667, 6.168, 20.417], [0.401, 1.033, 23.912], [0.4, 10.06, 22.524], [6.218, 0.591, 15.908], [10.32, 8.719, 14.514], [4.269, 0.252, 19.355], [2.06, 4.398, 16.899], [0.397, 2.284, 22.328], [5.216, 7.018, 15.511], [6.897, 6.445, 18.201], [9.856, 7.205, 16.165], [7.383, 7.39, 20.186], [9.15, 10.385, 24.338], [3.894, 2.284, 22.329], [2.343, 9.796, 18.795], [0.402, 4.811, 22.525], [2.151, 10.384, 24.339], [6.558, 9.322, 15.056], [5.648, 2.327, 24.284], [5.73, 9.881, 17.438], [2.348, 4.604, 18.94], [2.153, 5.134, 24.34], [3.901, 1.033, 23.913], [9.148, 2.327, 24.284], [3.901, 4.81, 22.525], [5.648, 7.576, 24.286], [9.151, 3.698, 22.812], [8.462, 0.656, 14.863], [7.401, 1.033, 23.911], [3.9, 10.06, 22.525], [7.099, 8.849, 18.893], [2.196, 3.424, 20.69], [5.65, 8.948, 22.814], [6.859, 8.082, 16.911], [7.396, 2.286, 22.328], [5.695, 3.264, 20.572], [0.41, 2.26, 20.238], [9.152, 5.136, 24.338], [9.122, 8.68, 20.75], [7.402, 4.813, 22.522], [3.744, 8.417, 18.563], [2.18, 1.389, 14.593], [9.396, 1.366, 19.216], [8.507, 9.582, 13.653], [0.218, 4.25, 16.701], [9.201, 8.358, 10.959], [4.285, 1.009, 12.968], [10.003, 5.311, 10.816], [9.872, 5.182, 15.277], [8.193, 2.341, 12.079], [7.907, 7.017, 15.321], [0.385, 3.765, 18.85], [10.029, 2.616, 16.439], [1.882, 6.228, 20.063], [9.413, 0.86, 17.088], [9.22, 4.773, 19.09], [1.355, 7.211, 15.807], [2.047, 0.552, 17.192], [3.862, 5.172, 15.807], [6.292, 7.002, 13.798], [4.02, 3.751, 14.342], [1.889, 8.368, 14.151], [9.979, 5.763, 17.646], [8.681, 5.762, 12.931]]}, "run_times": ["melt and quench of 2 cells with the learned potential PET-MAD, 64 runs (167 atoms): 2,151 to 11,276 s each on 4 vCPUs (AMD EPYC, Intel Xeon).", "r²SCAN relaxation, 127 runs (167 atoms): 520 to 3,984 s each on 16 vCPUs (AMD EPYC, Intel Xeon).", "HSE06 single point, 4 runs (167 atoms): 663 to 1,108 s each on 16 vCPUs (AMD EPYC, Intel Xeon)."]}